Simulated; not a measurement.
{"formula": "ZnGa0.5Rh1.5O4", "space_group": "Fd-3m", "property": "random alloy", "of": {"alloy": "Zn(Ga1-xRhx)2O4", "x": 0.75}, "method": {"name": "r²SCAN on a special quasirandom cell of 112 atoms, at 0 K and without the entropy of mixing; the gap is HSE06's without spin–orbit coupling, self-consistent on one k-point, plus what a dense mesh adds in the end members, and with degenerate band edges averaged", "program": "The DFT code, and icet 4.0 for the arrangement", "known_error": "In our tests on 13 compounds of Ru, Rh or Os without moments, to which it gave under 2.3 eV, HSE06's gap was always wider than the measured one, by 0.35 eV on average."}, "notes": ["The distances are means over each shared site's 6 nearest atoms.", "The formation energy is relative to hcp Zn, fcc Rh, α-Ga and O₂ molecules."], "caution": "Some of these results are doubtful; see the notes after them.", "structure": {"origin_choice": 2, "cell": {"a": 8.473}, "sites": [["Zn", "8a", 0.125, 0.125, 0.125], [{"Ga": 0.25, "Rh": 0.75}, "16d", 0.5, 0.5, 0.5], ["O", "32e", 0.2604, 0.2604, 0.2604]], "relaxed_in": "r²SCAN", "starting_structure": "one between the relaxed ZnGa2O4 and ZnRh2O4, both begun in the structure of ZnGa2O4, which is a calculated one from the Materials Project"}, "values": {"band_gap_eV": 3.2, "band_gap_with_spin_orbit_eV": 3.2, "gap_type": null, "bowing_at_this_x_eV": null, "end_members_gaps_in_this_structure_eV": {"ZnGa2O4": 4.4, "ZnRh2O4": 2.92}, "mixing_energy_meV_per_atom": -7.6, "interaction_parameter_eV_per_shared_site": -0.142, "formation_energy_eV_per_atom": -1.369, "density_g_per_cm3": 6.96, "volume_Å3_per_atom": 10.86, "volume_above_vegards_law_percent": 0.0, "mean_nearest_neighbour_distances_Å": {"Ga–O": 2.0, "Rh–O": 2.05}}, "ground_state": {"method": "r²SCAN", "program": "dft", "energy_above_hull_meV_per_atom": 0}, "notes_on_the_results": {"notes": ["The conduction bottom has only 1% of its weight at Γ, unlike an end member's, so the gap counts as neither direct nor indirect. It may be narrower in a larger cell.", "The bowing has no value, since a band edge is unlike the end members'. Taken as they stand, the gaps would give 5.66 eV.", "That figure is of the gap from X to Γ, which is 4.63 eV in ZnGa2O4 and 4.14 in ZnRh2O4.", "The structure is the supercell's average, in ZnGa2O4's symmetry, and the atoms lie up to 0.08 Å from its sites. A learned potential took the relaxation's first steps, and DFT finished it."]}, "run_times": {"this_property": ["r²SCAN single point, 2 runs (14 atoms): 7 s (4×4×4 k-mesh, spin-polarised) and 8 s (7×7×7 k-mesh) on 4 vCPUs (Intel Xeon).", "r²SCAN relaxation (14 atoms, 4×4×4 k-mesh, 4 steps): 7 s on 4 vCPUs (Intel Xeon Platinum 8259CL).", "r²SCAN single point with band energies, 2 runs (14 atoms, 4×4×4 k-mesh): 6 s (bands at 33 k-points) and 9 s (bands at 9 k-points) on 4 vCPUs.", "The learned potential PET-MAD, first guess at the structure, which DFT may not use (14 atoms): 12 s on 4 vCPUs (AMD EPYC).", "r²SCAN single point, 4 runs (14 atoms): from 5 s (4×4×4 k-mesh) to 8 s (4×4×4 k-mesh, spin-polarised) on 4 vCPUs (AMD EPYC), summing to 25 s.", "r²SCAN relaxation (14 atoms, 4×4×4 k-mesh, 6 steps): 9 s on 4 vCPUs (AMD EPYC).", "r²SCAN relaxation (112 atoms, 2×2×2 k-mesh, 4 steps): 64 s on 16 vCPUs (AMD EPYC).", "r²SCAN single point with band energies, 5 runs (14 atoms): from 5 s (2×2×2 k-mesh, bands at 3 k-points) to 9 s (4×4×4 k-mesh, bands at 32 k-points) on 4 vCPUs (AMD EPYC), summing to 35 s.", "r²SCAN single point with band energies (112 atoms, 1 k-point, bands at 14 k-points): 70 s on 16 vCPUs (AMD EPYC).", "The learned potential PET-MAD, relaxations of the shaken end members, with the choice of their supercell (112 atoms): 56 s on 4 vCPUs (AMD EPYC).", "HSE06 single point with band energies, 4 runs (14 atoms, bands at 3 k-points): from 15 s (4×4×4 k-mesh) to 23 s (5×5×5 k-mesh) on 16 vCPUs (AMD EPYC), summing to 71 s.", "icet and the learned potential PET-MAD, search for a special quasirandom structure, and its relaxation to start DFT from (112 atoms): 54 s on 4 vCPUs (AMD EPYC).", "r²SCAN+SOC single point with band energies, 2 runs (14 atoms, 2×2×2 k-mesh, bands at 3 k-points): 10 s each on 4 vCPUs (AMD EPYC).", "HSE06 single point with unfolded bands (112 atoms, 1 k-point, bands at 3 k-points): 24 min on 16 vCPUs (AMD EPYC).", "Together these used 7.5 vCPU-hours.", "Its runs, timed or not, include those on its pure end members."]}}